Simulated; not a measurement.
{"formula": "Tl2US2Br4", "space_group": "C2/m", "property": "spin–orbit splittings at the band edges", "method": {"name": "r²SCAN with spin–orbit coupling", "program": "dft", "known_error": "In our tests on 11 semiconductors with no atom heavier than tellurium, r²SCAN's split-off energies were typically 5% under the measured ones (in Carrier and Wei, arXiv:cond-mat/0403409), while its gaps are usually too narrow, and its spin splittings have had only one test against measurement (Sakano et al., arXiv:1205.3005)."}, "notes": ["The bands, and so the gap, were made self-consistent with spin–orbit coupling, with no atom moved.", "The crystal has an inversion, which with time reversal keeps every level twofold, so no band's spins are split.", "Coordinates of k are in the reciprocal axes of the conventional cell.", "The remaining notes are on the crystal's structure and ground state.", "Where empty 5f levels set the gap, that in r²SCAN+rVV10 can be far narrower than a hybrid functional's, and we haven't tested it against measurement.", "With spin–orbit coupling a gap in r²SCAN+rVV10 is usually too narrow, so it needn't be nearer the real one than the gap without."], "structure": {"cell": {"a": 12.373, "b": 7.365, "c": 7.64, "beta": 127.49}, "sites": [["Tl", "4i", 0.2435, 0, 0.7699], ["U", "2a", 0, 0, 0], ["S", "4i", 0.2354, 0, 0.1721], ["Br", "8j", 0.0379, 0.2574, 0.2926]], "relaxed_in": "r²SCAN+rVV10", "starting_structure": "a calculated one from the Alexandria database"}, "values": {"r²SCAN_gap_without_the_coupling_eV": 1.25, "r²SCAN_gap_with_the_coupling_eV": 1.01, "valence_top_at": "near k = (0.39, 0, −0.22)", "conduction_bottom_at": "near k = (0.81, 0.42, −0.51)", "valence_spin_splitting_meV": 0, "valence_spin_splitting_coefficient_α_eV_Å": 0, "conduction_spin_splitting_meV": 0, "conduction_spin_splitting_coefficient_α_eV_Å": 0}, "ground_state": {"method": "r²SCAN+rVV10", "program": "dft", "energy_above_hull_meV_per_atom": 129, "magnetic_order": "none"}, "notes_on_the_results": {"notes": ["Without the coupling, neither edge is a threefold level that lies clear of the other bands, so no split-off energy is given."]}, "run_times": {"this_property": ["r²SCAN single point, 2 runs (9 atoms): 12 s (36 k-points) and 23 s (144 k-points) on 4 vCPUs (Intel Xeon).", "r²SCAN single point with band energies, 3 runs (9 atoms, 36 k-points): from 17 s (bands at 28 k-points) to 25 s (bands at 78 k-points) on 4 vCPUs (Intel Xeon), summing to 60 s.", "r²SCAN+SOC single point with band energies (9 atoms, 36 k-points, with a search for the band edges over many further k-points): 14 s on 16 vCPUs (Intel Xeon).", "Together these used 10 vCPU-minutes."]}}